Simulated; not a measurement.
{"material": "amorphous SiO₂/largely crystalline HfO₂ with an oxide layer of 50% La and 50% Sc", "family": "dipole layers between amorphous silica and largely crystalline hafnia", "design": {"dopant": "La", "codopant": "Sc", "share": 50}, "added_cations_1e14_per_cm2": {"La": 3.63, "Sc": 3.63}, "method": "Learned potentials made this structure. NEP89 quenched the two films, and PET-MAD relaxed them, and then, with every mass set to 25 u, melted the middle of the stack at 5000 K, held it at 3200 K for 4.5 ps, cooled it to 1400 K in 9 ps and then to 100 K, and relaxed it. r²SCAN at 500 eV (PAW, Γ point, dipole correction) then relaxed it for up to 12 steps, towards 0.12 eV/Å. Atoms tagged 0 stayed where the potentials put them, and those tagged 2 moved as one body. The undoped stacks' and crystalline oxides' values were calculated beforehand in the DFT code, with the same PAW files. A threshold shift is the vacuum step of a blank, which is the same stack with a layer of HfO₂, less this stack's.", "check_against_measurements": "This method missed its check: for six elements, differences between mean shifts were 0.32 V off, where 0.25 was allowed and predicting no change gives 0.44. That supports a large change's direction, and not its size. The other quantities are unchecked. Measured with Sc alone, in other stacks: −0.05 V for a whole film of its oxide, with fixed charge taken out (Adachi et al., ECS Transactions 11(4), 157, 2007).", "limits": "There is no silicon channel, gate metal or fixed charge, and the layer was put at the interface by hand. The potentials have no explicit long-range electrostatics. PET-MAD's energies favour large dipoles more than r²SCAN's do, so it probably exaggerates differences between layers. The slab's free faces can set its gap. The melt's height is fixed by an assumed volume for each oxide, which the added thickness mostly repeats.", "note": "This is one small glass. Its step scatters from glass to glass by 0.6 to 1.2 V, depending on the layer, so only the mean of many is a prediction. A state's shares are as the DFT code divides it among the atoms, and another division would give other shares.", "zero_of_the_shifts": "The blank only adds HfO₂ to HfO₂, which should shift nothing, yet its vacuum step lies 0.26 ± 0.05 V from that of the stack with no layer, for an unknown cause. So the zero of these shifts is unsure by about that much, and those from the blank were mostly more negative than the measured ones.", "threshold_shift_of_all_cells_V": {"mean": -0.437, "standard_error": 0.065, "cells": 128, "mean_from_the_stack_with_no_layer": -0.172}, "r2SCAN": {"vacuum_step_hafnia_less_silica_eV": -1.632, "slab_gap_eV": 4.102, "highest_filled_state_shares": {"Si": 0.04, "O": 0.94, "Hf": 0.0, "Sc": 0.0, "La": 0.02}, "lowest_empty_state_shares": {"Si": 0.0, "O": 0.39, "Hf": 0.59, "Sc": 0.01, "La": 0.0}, "threshold_shift_V": 0.671, "largest_force_left_eV_per_angstrom": 0.104, "dopants": {"La": {"effective_coordination_number": 5.15, "oxygen_bond_angstrom": 2.407, "share_of_its_oxygens_on_Si": 0.67, "share_of_its_oxygens_on_Hf": 0.38}, "Sc": {"effective_coordination_number": 4.63, "oxygen_bond_angstrom": 2.065, "share_of_its_oxygens_on_Si": 0.45, "share_of_its_oxygens_on_Hf": 0.55}}, "Si_O_Si_bridges": 38, "oxygens_on_one_Si": 20, "O_O_bonds": 0}, "structure_from_the_learned_potentials": {"cell_angstrom": [10.5, 10.5, 29.0], "elements": "Si O Si O O Si Si O Si O O O O Si O Si O O O O Si O Si O O Si Si Si O O O O Si O O Si O O O Si O O O Si O Si O O O O O O O Si Si O O O O O O O Si Si Si O Si O O Si O O Hf Hf Hf Hf Hf O O O Hf Hf O Hf Hf O O O O O O Hf O O O O O O Hf Hf O Hf O O O O O O Hf O O O Hf O Hf O Hf Hf O O O O O Hf O Hf O O O O O Hf Hf O Hf Hf O O O O O O O O O O O Sc O O O La O O O Sc O La Sc O La La Sc O", "tags": "11110010100100000000010111100001010100101010001010110011000111111111001122212222211122112112121211111212111212122212112122121212122112212111212211111111111111111111", "positions_angstrom": [[7.076, 4.737, 9.074], [9.843, 4.32, 15.054], [3.074, 1.13, 10.777], [9.306, 3.81, 19.236], [0.617, 8.298, 5.738], [5.634, 7.336, 8.419], [9.541, 2.658, 15.152], [6.863, 6.361, 8.868], [1.14, 9.115, 16.381], [8.092, 10.269, 7.815], [0.619, 5.64, 5.874], [4.792, 7.565, 9.803], [3.835, 1.949, 5.248], [0.667, 4.243, 6.704], [4.625, 6.351, 7.593], [8.202, 0.136, 6.22], [4.425, 3.103, 7.49], [7.179, 9.641, 5.408], [0.771, 4.534, 8.302], [8.822, 2.155, 8.449], [4.677, 1.736, 8.328], [5.791, 4.232, 9.864], [8.435, 2.931, 7.082], [10.441, 9.235, 10.36], [8.288, 2.387, 14.154], [3.202, 7.584, 10.309], [4.541, 9.334, 12.188], [1.352, 7.004, 6.334], [7.817, 1.752, 6.097], [5.42, 7.312, 5.247], [9.778, 3.491, 6.382], [1.197, 5.896, 13.892], [3.579, 0.453, 5.891], [3.536, 7.947, 11.906], [2.006, 3.444, 6.271], [8.65, 9.332, 15.4], [9.753, 10.49, 5.74], [1.272, 7.04, 7.968], [2.439, 8.761, 9.558], [5.799, 8.831, 5.813], [6.021, 8.77, 11.89], [2.869, 7.014, 5.786], [4.049, 10.368, 11.053], [7.788, 0.97, 8.863], [6.238, 1.427, 8.652], [0.658, 9.84, 6.236], [8.383, 4.538, 10.024], [2.009, 0.063, 5.681], [10.334, 6.215, 10.15], [0.725, 9.852, 7.845], [7.938, 0.483, 10.359], [6.204, 2.986, 12.569], [3.978, 0.544, 7.469], [3.627, 3.347, 6.094], [9.102, 5.583, 11.026], [1.714, 0.666, 10.05], [5.976, 8.555, 7.406], [4.214, 4.76, 5.495], [7.401, 4.099, 7.605], [8.103, 0.143, 16.198], [7.993, 6.704, 11.46], [3.946, 2.067, 9.746], [10.181, 5.431, 13.833], [1.056, 5.939, 9.139], [6.728, 2.833, 14.062], [4.444, 5.305, 12.159], [1.116, 9.738, 9.439], [9.742, 4.866, 12.348], [4.566, 9.791, 5.33], [4.319, 6.324, 5.99], [3.042, 2.11, 12.058], [2.423, 6.166, 10.058], [6.913, 4.356, 22.222], [9.5, 2.603, 23.32], [4.25, 9.605, 23.313], [7.286, 6.217, 15.014], [9.502, 9.603, 23.318], [8.354, 0.856, 23.746], [5.504, 6.104, 21.737], [2.782, 6.105, 21.933], [1.666, 4.356, 22.224], [5.212, 6.208, 19.688], [4.059, 3.05, 18.378], [0.299, 2.61, 19.65], [9.5, 6.102, 23.32], [5.544, 4.359, 23.696], [9.542, 1.028, 19.344], [1.761, 7.708, 16.902], [0.294, 7.858, 23.686], [4.332, 7.725, 15.784], [6.21, 4.4, 19.988], [1.667, 7.856, 22.216], [5.77, 1.788, 14.894], [8.352, 4.356, 23.748], [4.234, 0.859, 19.709], [0.293, 4.351, 23.694], [3.444, 5.796, 18.618], [1.139, 7.942, 20.004], [3.616, 7.648, 17.609], [2.871, 0.936, 18.206], [4.11, 7.966, 19.77], [6.916, 7.851, 22.218], [9.012, 6.516, 14.175], [2.779, 2.608, 21.936], [3.946, 9.636, 17.834], [1.493, 2.485, 17.973], [3.484, 4.298, 15.97], [0.255, 2.598, 21.738], [5.585, 2.497, 19.599], [8.034, 6.102, 21.926], [0.713, 5.194, 17.618], [5.501, 2.614, 21.737], [6.917, 0.856, 22.218], [2.779, 9.606, 21.925], [0.18, 9.702, 19.556], [5.543, 0.857, 23.685], [9.309, 4.621, 17.458], [5.281, 9.591, 19.617], [8.353, 7.849, 23.746], [8.988, 9.206, 18.606], [8.029, 2.608, 21.932], [3.103, 7.86, 23.743], [6.73, 7.777, 20.061], [4.25, 2.607, 23.323], [1.519, 0.808, 20.058], [1.664, 0.856, 22.219], [5.732, 6.895, 17.907], [3.103, 0.854, 23.744], [6.798, 0.83, 20.057], [0.252, 9.607, 21.732], [5.544, 7.856, 23.689], [7.956, 0.679, 18.135], [7.698, 7.626, 18.138], [3.103, 4.359, 23.753], [4.252, 6.106, 23.322], [2.504, 4.274, 17.709], [5.502, 9.602, 21.73], [9.187, 6.462, 18.826], [7.566, 8.153, 15.97], [1.483, 4.309, 20.082], [0.259, 6.101, 21.739], [5.904, 6.802, 13.757], [0.293, 0.851, 23.692], [8.026, 9.603, 21.936], [3.733, 1.361, 16.4], [10.106, 8.89, 15.939], [7.773, 5.754, 16.913], [4.768, 3.531, 11.389], [0.36, 1.876, 14.742], [8.453, 9.52, 13.848], [1.207, 10.084, 17.771], [2.491, 1.294, 14.338], [6.51, 2.168, 17.81], [6.509, 4.216, 14.99], [2.006, 9.814, 15.25], [0.443, 6.106, 19.617], [6.543, 9.626, 18.048], [8.514, 9.239, 11.586], [5.1, 2.961, 16.403], [4.275, 9.948, 13.637], [5.412, 9.871, 15.695], [3.448, 6.214, 14.127], [5.94, 6.703, 11.784], [9.121, 2.668, 16.746]]}, "structure_after_r2SCAN": {"cell_angstrom": [10.5, 10.5, 29.0], "elements": "Si O Si O O Si Si O Si O O O O Si O Si O O O O Si O Si O O Si Si Si O O O O Si O O Si O O O Si O O O Si O Si O O O O O O O Si Si O O O O O O O Si Si Si O Si O O Si O O Hf Hf Hf Hf Hf O O O Hf Hf O Hf Hf O O O O O O Hf O O O O O O Hf Hf O Hf O O O O O O Hf O O O Hf O Hf O Hf Hf O O O O O Hf O Hf O O O O O Hf Hf O Hf Hf O O O O O O O O O O O Sc O O O La O O O Sc O La Sc O La La Sc O", "tags": "11110010100100000000010111100001010100101010001010110011000111111111001122212222211122112112121211111212111212122212112122121212122112212111212211111111111111111111", "positions_angstrom": [[7.086, 4.736, 9.073], [9.976, 4.162, 15.046], [3.114, 1.09, 10.754], [9.499, 3.815, 19.141], [0.617, 8.298, 5.738], [5.634, 7.336, 8.419], [9.578, 2.517, 15.138], [6.863, 6.361, 8.868], [1.231, 8.953, 16.295], [8.092, 10.269, 7.815], [0.619, 5.64, 5.874], [4.79, 7.535, 9.797], [3.835, 1.949, 5.248], [0.667, 4.243, 6.704], [4.625, 6.351, 7.593], [8.202, 0.136, 6.22], [4.425, 3.103, 7.49], [7.179, 9.641, 5.408], [0.771, 4.534, 8.302], [8.822, 2.155, 8.449], [4.677, 1.736, 8.328], [5.8, 4.286, 9.897], [8.435, 2.931, 7.082], [10.519, 9.175, 10.354], [8.34, 2.358, 14.1], [3.2, 7.567, 10.282], [4.588, 9.282, 12.123], [1.352, 7.004, 6.334], [7.817, 1.752, 6.097], [5.42, 7.312, 5.247], [9.778, 3.491, 6.382], [1.18, 5.824, 13.858], [3.579, 0.453, 5.891], [3.512, 7.957, 11.875], [2.006, 3.444, 6.271], [8.799, 9.222, 15.298], [9.753, 10.49, 5.74], [1.272, 7.04, 7.968], [2.492, 8.75, 9.492], [5.799, 8.831, 5.813], [6.047, 8.669, 11.832], [2.869, 7.014, 5.786], [4.12, 10.345, 10.996], [7.788, 0.97, 8.863], [6.238, 1.427, 8.652], [0.658, 9.84, 6.236], [8.404, 4.484, 9.988], [2.009, 0.063, 5.681], [10.339, 6.184, 10.161], [0.725, 9.852, 7.845], [7.95, 0.456, 10.348], [6.251, 3.031, 12.524], [3.978, 0.544, 7.469], [3.627, 3.347, 6.094], [9.128, 5.491, 11.018], [1.752, 0.639, 10.031], [5.976, 8.555, 7.406], [4.214, 4.76, 5.495], [7.401, 4.099, 7.605], [8.307, 0.072, 16.065], [8.013, 6.593, 11.463], [3.952, 2.072, 9.742], [10.19, 5.286, 13.803], [1.053, 5.934, 9.134], [6.783, 2.799, 14.002], [4.383, 5.266, 12.121], [1.161, 9.714, 9.414], [9.776, 4.73, 12.311], [4.566, 9.791, 5.33], [4.319, 6.324, 5.99], [3.071, 2.037, 12.059], [2.424, 6.153, 10.044], [7.111, 4.297, 22.088], [9.699, 2.544, 23.186], [4.448, 9.546, 23.179], [7.241, 6.168, 14.999], [9.701, 9.544, 23.184], [8.552, 0.797, 23.612], [5.702, 6.045, 21.603], [2.98, 6.046, 21.798], [1.865, 4.297, 22.09], [5.408, 6.14, 19.555], [4.167, 2.922, 18.269], [0.443, 2.558, 19.521], [9.698, 6.043, 23.185], [5.742, 4.3, 23.562], [9.709, 0.98, 19.241], [1.891, 7.587, 16.872], [0.492, 7.799, 23.552], [4.451, 7.65, 15.718], [6.376, 4.323, 19.844], [1.865, 7.797, 22.082], [5.853, 1.706, 14.79], [8.55, 4.297, 23.614], [4.403, 0.783, 19.62], [0.491, 4.292, 23.56], [3.652, 5.71, 18.522], [1.32, 7.892, 19.88], [3.758, 7.582, 17.543], [3.015, 0.863, 18.121], [4.305, 7.891, 19.688], [7.114, 7.792, 22.084], [8.972, 6.302, 14.17], [2.978, 2.549, 21.802], [4.097, 9.566, 17.758], [1.618, 2.406, 17.852], [3.575, 4.237, 15.899], [0.453, 2.539, 21.604], [5.735, 2.416, 19.463], [8.232, 6.043, 21.792], [0.865, 5.13, 17.498], [5.699, 2.555, 21.603], [7.115, 0.797, 22.084], [2.978, 9.547, 21.791], [0.341, 9.647, 19.43], [5.741, 0.798, 23.551], [9.452, 4.586, 17.337], [5.457, 9.531, 19.495], [8.552, 7.79, 23.612], [9.138, 9.186, 18.504], [8.227, 2.548, 21.797], [3.301, 7.8, 23.609], [6.936, 7.714, 19.934], [4.448, 2.548, 23.188], [1.697, 0.741, 19.926], [1.862, 0.796, 22.084], [5.896, 6.881, 17.783], [3.301, 0.795, 23.61], [6.983, 0.786, 19.933], [0.45, 9.548, 21.598], [5.742, 7.797, 23.555], [8.139, 0.659, 17.989], [7.869, 7.601, 18.02], [3.301, 4.3, 23.619], [4.45, 6.047, 23.188], [2.635, 4.202, 17.653], [5.701, 9.542, 21.596], [9.384, 6.449, 18.677], [7.635, 8.117, 15.844], [1.69, 4.243, 19.936], [0.457, 6.042, 21.605], [5.915, 6.686, 13.669], [0.492, 0.792, 23.558], [8.224, 9.544, 21.802], [3.799, 1.24, 16.269], [10.18, 8.663, 15.939], [7.897, 5.7, 16.858], [4.755, 3.506, 11.374], [0.344, 1.652, 14.75], [8.716, 9.388, 13.738], [1.342, 9.997, 17.628], [2.466, 1.108, 14.265], [6.589, 2.053, 17.664], [6.544, 4.135, 14.99], [2.025, 9.56, 15.065], [0.616, 6.055, 19.478], [6.71, 9.595, 17.923], [8.552, 9.147, 11.486], [5.16, 2.872, 16.289], [4.355, 9.9, 13.574], [5.531, 9.83, 15.616], [3.428, 6.197, 14.069], [5.955, 6.585, 11.709], [9.162, 2.558, 16.739]]}, "run_times": ["melt and quench of 2 cells with the learned potential PET-MAD, 64 runs (164 atoms): 2,180 to 5,998 s each on 4 vCPUs (AMD EPYC, Intel Xeon).", "r²SCAN relaxation, 128 runs (164 atoms): 141 to 934 s each on 16 vCPUs (AMD EPYC, Intel Xeon).", "HSE06 single point, 4 runs (164 atoms): 595 to 769 s each on 16 vCPUs (AMD EPYC, Intel Xeon)."]}